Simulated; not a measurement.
{"material": "amorphous SiO₂/largely crystalline HfO₂ with an oxide layer of 75% Ba and 25% Ti", "family": "dipole layers between amorphous silica and largely crystalline hafnia", "design": {"dopant": "Ba", "codopant": "Ti", "share": 25}, "added_cations_1e14_per_cm2": {"Ba": 5.44, "Ti": 1.81}, "method": "Learned potentials made this structure. NEP89 quenched the two films, and PET-MAD relaxed them, and then, with every mass set to 25 u, melted the middle of the stack at 5000 K, held it at 3200 K for 4.5 ps, cooled it to 1400 K in 9 ps and then to 100 K, and relaxed it. r²SCAN at 500 eV (PAW, Γ point, dipole correction) then relaxed it for up to 12 steps, towards 0.12 eV/Å. Atoms tagged 0 stayed where the potentials put them, and those tagged 2 moved as one body. The undoped stacks' and crystalline oxides' values were calculated beforehand in the DFT code, with the same PAW files. A threshold shift is the vacuum step of a blank, which is the same stack with a layer of HfO₂, less this stack's.", "check_against_measurements": "This method missed its check: for six elements, differences between mean shifts were 0.32 V off, where 0.25 was allowed and predicting no change gives 0.44. That supports a large change's direction, and not its size. The other quantities are unchecked. No measured shift was compared for Ba. Measured with Ti alone, in other stacks: about +0.25 V for 1 nm of its oxide (Maeng et al., Applied Physics Letters 96, 082905, 2010).", "limits": "There is no silicon channel, gate metal or fixed charge, and the layer was put at the interface by hand. The potentials have no explicit long-range electrostatics. PET-MAD's energies favour large dipoles more than r²SCAN's do, so it probably exaggerates differences between layers. The slab's free faces can set its gap. The melt's height is fixed by an assumed volume for each oxide, which the added thickness mostly repeats.", "note": "This is one small glass. Its step scatters from glass to glass by 0.6 to 1.2 V, depending on the layer, so only the mean of many is a prediction. A state's shares are as the DFT code divides it among the atoms, and another division would give other shares.", "zero_of_the_shifts": "The blank only adds HfO₂ to HfO₂, which should shift nothing, yet its vacuum step lies 0.26 ± 0.05 V from that of the stack with no layer, for an unknown cause. So the zero of these shifts is unsure by about that much, and those from the blank were mostly more negative than the measured ones.", "threshold_shift_of_all_cells_V": {"mean": -1.033, "standard_error": 0.081, "cells": 127, "mean_from_the_stack_with_no_layer": -0.768}, "r2SCAN": {"vacuum_step_hafnia_less_silica_eV": 0.314, "slab_gap_eV": 2.709, "highest_filled_state_shares": {"O": 0.89, "Si": 0.0, "Hf": 0.0, "Ti": 0.0, "Ba": 0.11}, "lowest_empty_state_shares": {"O": 0.5, "Si": 0.1, "Hf": 0.05, "Ti": 0.28, "Ba": 0.07}, "threshold_shift_V": -1.937, "largest_force_left_eV_per_angstrom": 0.097, "dopants": {"Ba": {"effective_coordination_number": 5.08, "oxygen_bond_angstrom": 2.656, "share_of_its_oxygens_on_Si": 0.38, "share_of_its_oxygens_on_Hf": 0.62}, "Ti": {"effective_coordination_number": 4.17, "oxygen_bond_angstrom": 1.852, "share_of_its_oxygens_on_Si": 0.22, "share_of_its_oxygens_on_Hf": 0.78}}, "Si_O_Si_bridges": 43, "oxygens_on_one_Si": 10, "O_O_bonds": 0}, "structure_from_the_learned_potentials": {"cell_angstrom": [10.5, 10.5, 29.0], "elements": "O Si O Si O O O Si Si Si Si O O O O O O O Si O O O O O O O O Si Si O O O Si Si Si Si O O O O O Si O Si Si O O Si O O O Si Si Si O O Si O O O O O O O O O O Si Si O O Si O O O O Hf O Hf O Hf O O O O O O O Hf O O O O Hf O Hf Hf Hf Hf Hf O O O O O O O O Hf Hf O O O O O O O O Hf Hf O O Hf O Hf O O Hf O Hf O Hf O O Hf O Hf O Hf Hf O Hf O O O Ti Ba Ba O O O Ba O O Ti O Ba Ba O O Ba O", "tags": "111000110111011110001100110111010010110011110001111000000001000001000001122112111111121221121221221122221211112111222112122222222112112122121122111111111111111111", "positions_angstrom": [[10.499, 3.831, 11.353], [5.199, 2.455, 10.909], [8.064, 4.735, 11.981], [8.991, 2.382, 6.182], [5.299, 9.043, 7.081], [9.316, 6.219, 5.096], [2.557, 0.183, 12.862], [8.986, 0.892, 11.634], [4.609, 7.704, 7.664], [2.034, 5.165, 16.845], [9.274, 3.791, 12.494], [1.206, 8.735, 11.846], [9.418, 9.768, 7.443], [2.017, 0.145, 10.257], [7.131, 5.474, 9.686], [2.27, 7.458, 9.653], [4.072, 5.377, 9.443], [3.86, 3.095, 7.969], [1.38, 1.75, 6.541], [6.755, 5.609, 5.088], [5.515, 3.989, 11.417], [4.716, 7.775, 9.302], [10.026, 8.776, 5.095], [5.055, 3.831, 5.829], [9.86, 4.276, 13.888], [8.611, 1.091, 9.971], [8.08, 2.36, 7.536], [3.681, 6.799, 10.166], [0.452, 4.897, 10.238], [0.662, 6.27, 11.16], [10.437, 7.407, 7.293], [8.172, 10.186, 12.215], [5.292, 5.45, 5.762], [2.692, 6.386, 6.113], [2.827, 1.12, 9.276], [8.342, 5.941, 8.722], [3.614, 6.638, 11.744], [9.759, 5.404, 9.287], [0.071, 2.704, 6.454], [8.96, 0.892, 5.477], [1.763, 4.319, 9.465], [1.462, 10.359, 11.75], [3.086, 6.457, 16.928], [0.996, 7.765, 10.588], [9.948, 10.167, 5.945], [8.339, 5.241, 7.281], [8.464, 3.611, 5.263], [7.497, 1.578, 8.88], [6.195, 6.522, 11.903], [0.098, 0.689, 11.851], [6.335, 2.35, 9.718], [4.161, 2.634, 6.447], [5.199, 0.071, 7.596], [8.218, 5.172, 5.662], [0.951, 0.298, 5.942], [2.693, 2.35, 5.775], [10.4, 7.28, 5.663], [2.547, 5.174, 7.206], [3.906, 0.121, 8.574], [10.315, 8.488, 9.72], [8.208, 7.57, 8.562], [5.4, 6.366, 7.129], [3.919, 6.022, 5.079], [6.625, 0.3, 8.303], [1.715, 1.569, 8.104], [3.684, 2.177, 10.25], [4.995, 1.237, 6.47], [9.597, 8.398, 8.293], [3.162, 4.442, 8.534], [3.12, 7.67, 7.007], [1.366, 6.71, 5.261], [6.688, 5.145, 11.252], [6.834, 0.972, 19.207], [1.751, 9.794, 23.917], [1.752, 6.296, 23.921], [4.632, 0.986, 17.645], [3.462, 4.405, 19.728], [1.749, 2.794, 23.918], [6.528, 7.786, 19.006], [9.758, 1.11, 18.349], [4.713, 0.994, 19.684], [7.424, 2.472, 15.984], [5.413, 2.924, 20.343], [5.761, 6.32, 20.342], [3.735, 1.463, 14.995], [4.156, 4.546, 21.908], [8.087, 8.907, 19.435], [9.405, 4.552, 21.907], [2.902, 8.045, 23.493], [4.534, 8.074, 18.323], [0.29, 2.686, 20.233], [9.409, 8.044, 21.908], [2.717, 9.163, 16.363], [2.898, 1.044, 23.49], [6.677, 1.047, 22.104], [4.624, 7.852, 16.152], [0.316, 9.794, 22.388], [5.566, 6.296, 22.392], [1.401, 7.885, 17.075], [3.41, 8.225, 19.929], [9.402, 1.051, 21.905], [1.431, 4.546, 22.103], [9.442, 9.798, 23.856], [9.44, 2.798, 23.858], [10.382, 6.301, 20.179], [9.444, 6.296, 23.863], [4.956, 9.733, 15.353], [8.247, 3.362, 19.786], [1.371, 1.073, 19.259], [10.054, 4.44, 19.425], [6.681, 4.547, 22.102], [4.995, 4.533, 18.421], [9.682, 4.36, 17.584], [9.967, 8.208, 17.493], [4.152, 1.046, 21.908], [7.003, 6.296, 23.921], [4.193, 9.797, 23.865], [1.816, 1.073, 17.291], [4.405, 0.191, 13.517], [8.148, 1.046, 23.489], [3.038, 6.26, 20.179], [4.193, 6.293, 23.861], [8.152, 8.045, 23.492], [1.436, 8.045, 22.102], [2.898, 4.544, 23.492], [7.0, 2.798, 23.919], [6.683, 8.044, 22.104], [5.562, 2.797, 22.391], [7.002, 9.794, 23.918], [8.605, 1.352, 19.869], [2.899, 10.279, 19.677], [5.564, 9.795, 22.393], [5.313, 9.562, 20.29], [6.582, 7.912, 17.001], [0.313, 2.796, 22.389], [0.173, 9.992, 20.268], [8.15, 4.546, 23.491], [1.427, 1.045, 22.101], [6.594, 4.593, 19.66], [0.315, 6.297, 22.392], [1.57, 8.091, 18.982], [9.956, 8.223, 19.555], [4.158, 8.051, 21.911], [4.19, 2.795, 23.86], [2.426, 4.102, 15.735], [4.838, 7.247, 13.222], [5.221, 3.527, 15.93], [8.487, 6.15, 16.214], [2.942, 2.374, 19.657], [0.782, 6.115, 16.221], [5.136, 8.976, 12.708], [7.225, 0.156, 16.751], [5.291, 1.421, 12.153], [1.792, 4.594, 18.38], [3.357, 0.462, 16.472], [5.726, 6.676, 14.785], [10.008, 2.507, 15.957], [6.827, 8.867, 10.756], [3.417, 7.433, 14.315], [8.694, 2.283, 12.425], [1.718, 5.525, 13.632], [7.683, 6.018, 18.732]]}, "structure_after_r2SCAN": {"cell_angstrom": [10.5, 10.5, 29.0], "elements": "O Si O Si O O O Si Si Si Si O O O O O O O Si O O O O O O O O Si Si O O O Si Si Si Si O O O O O Si O Si Si O O Si O O O Si Si Si O O Si O O O O O O O O O O Si Si O O Si O O O O Hf O Hf O Hf O O O O O O O Hf O O O O Hf O Hf Hf Hf Hf Hf O O O O O O O O Hf Hf O O O O O O O O Hf Hf O O Hf O Hf O O Hf O Hf O Hf O O Hf O Hf O Hf Hf O Hf O O O Ti Ba Ba O O O Ba O O Ti O Ba Ba O O Ba O", "tags": "111000110111011110001100110111010010110011110001111000000001000001000001122112111111121221121221221122221211112111222112122222222112112122121122111111111111111111", "positions_angstrom": [[10.372, 3.772, 11.15], [5.194, 2.517, 10.836], [8.002, 4.717, 11.974], [8.991, 2.382, 6.182], [5.299, 9.043, 7.081], [9.316, 6.219, 5.096], [2.541, 0.219, 12.835], [9.004, 0.918, 11.65], [4.609, 7.704, 7.664], [2.089, 5.737, 16.71], [9.279, 3.821, 12.404], [1.189, 8.729, 11.838], [9.418, 9.768, 7.443], [2.029, 0.11, 10.231], [7.137, 5.451, 9.659], [2.278, 7.484, 9.636], [4.057, 5.403, 9.43], [3.86, 3.095, 7.969], [1.38, 1.75, 6.541], [6.755, 5.609, 5.088], [5.474, 4.049, 11.349], [4.728, 7.788, 9.292], [10.026, 8.776, 5.095], [5.055, 3.831, 5.829], [10.002, 4.436, 13.667], [8.55, 1.125, 9.997], [8.08, 2.36, 7.536], [3.688, 6.828, 10.161], [0.442, 4.891, 10.174], [0.664, 6.256, 11.107], [10.437, 7.407, 7.293], [8.242, 10.177, 12.225], [5.292, 5.45, 5.762], [2.692, 6.386, 6.113], [2.822, 1.115, 9.277], [8.342, 5.941, 8.722], [3.621, 6.709, 11.736], [9.796, 5.471, 9.212], [0.071, 2.704, 6.454], [8.96, 0.892, 5.477], [1.765, 4.307, 9.438], [1.465, 10.36, 11.731], [3.105, 7.048, 16.832], [0.998, 7.765, 10.571], [9.948, 10.167, 5.945], [8.339, 5.241, 7.281], [8.464, 3.611, 5.263], [7.475, 1.602, 8.874], [6.203, 6.595, 11.833], [0.115, 0.714, 11.783], [6.29, 2.423, 9.61], [4.161, 2.634, 6.447], [5.199, 0.071, 7.596], [8.218, 5.172, 5.662], [0.951, 0.298, 5.942], [2.693, 2.35, 5.775], [10.4, 7.28, 5.663], [2.547, 5.174, 7.206], [3.906, 0.121, 8.574], [10.322, 8.501, 9.71], [8.208, 7.57, 8.562], [5.4, 6.366, 7.129], [3.919, 6.022, 5.079], [6.625, 0.3, 8.303], [1.715, 1.569, 8.104], [3.66, 2.198, 10.231], [4.995, 1.237, 6.47], [9.597, 8.398, 8.293], [3.162, 4.442, 8.534], [3.12, 7.67, 7.007], [1.366, 6.71, 5.261], [6.664, 5.191, 11.227], [6.858, 1.668, 18.955], [1.802, 10.468, 23.664], [1.802, 6.97, 23.669], [4.673, 1.598, 17.391], [3.547, 5.063, 19.504], [1.8, 3.467, 23.665], [6.599, 8.449, 18.856], [9.793, 1.707, 18.156], [4.77, 1.662, 19.434], [7.497, 2.911, 15.725], [5.453, 3.604, 20.095], [5.785, 6.975, 20.099], [3.764, 1.832, 14.732], [4.207, 5.22, 21.655], [8.163, 9.611, 19.157], [9.456, 5.225, 21.654], [2.952, 8.718, 23.24], [4.604, 8.718, 18.11], [0.332, 3.343, 19.995], [9.46, 8.717, 21.656], [2.761, 9.744, 16.086], [2.949, 1.718, 23.238], [6.727, 1.72, 21.852], [4.72, 8.3, 16.043], [0.366, 10.468, 22.135], [5.617, 6.969, 22.14], [1.445, 8.462, 16.804], [3.437, 8.874, 19.692], [9.453, 1.724, 21.652], [1.482, 5.22, 21.85], [9.493, 10.472, 23.603], [9.491, 3.472, 23.605], [10.456, 6.986, 19.938], [9.494, 6.969, 23.611], [5.131, 10.102, 15.174], [8.294, 4.005, 19.557], [1.418, 1.728, 19.076], [10.106, 5.112, 19.206], [6.731, 5.221, 21.849], [5.085, 5.196, 18.173], [9.694, 4.962, 17.378], [10.012, 8.786, 17.209], [4.203, 1.719, 21.655], [7.054, 6.969, 23.668], [4.244, 10.47, 23.613], [1.83, 1.714, 17.087], [4.417, 0.357, 13.438], [8.198, 1.72, 23.237], [3.076, 6.92, 19.914], [4.244, 6.967, 23.608], [8.203, 8.719, 23.239], [1.486, 8.719, 21.849], [2.949, 5.217, 23.239], [7.05, 3.471, 23.666], [6.734, 8.718, 21.851], [5.613, 3.471, 22.139], [7.052, 10.468, 23.666], [8.627, 2.0, 19.649], [2.96, 10.937, 19.434], [5.614, 10.468, 22.14], [5.397, 10.214, 20.024], [6.66, 8.418, 16.845], [0.364, 3.47, 22.136], [0.252, 10.634, 20.035], [8.201, 5.22, 23.238], [1.478, 1.719, 21.848], [6.67, 5.248, 19.443], [0.366, 6.97, 22.139], [1.615, 8.781, 18.692], [10.028, 8.882, 19.292], [4.208, 8.725, 21.658], [4.24, 3.469, 23.607], [2.577, 4.642, 15.67], [4.864, 7.459, 13.166], [5.328, 3.962, 15.738], [8.52, 6.76, 16.049], [3.006, 3.032, 19.396], [0.854, 6.634, 15.993], [5.173, 9.145, 12.55], [7.279, 0.651, 16.594], [5.38, 1.471, 12.038], [1.783, 5.21, 18.236], [3.325, 1.036, 16.311], [5.777, 6.99, 14.727], [10.043, 2.991, 15.863], [6.863, 8.967, 10.706], [3.466, 7.816, 14.216], [8.73, 2.295, 12.464], [1.727, 5.837, 13.581], [7.825, 6.692, 18.628]]}, "run_times": ["melt and quench of 2 cells with the learned potential PET-MAD, 64 runs (162 atoms): 2,388 to 5,431 s each on 4 vCPUs (AMD EPYC, Intel Xeon).", "r²SCAN relaxation, 127 runs (162 atoms): 102 to 823 s each on 16 vCPUs (AMD EPYC, Intel Xeon).", "HSE06 single point, 4 runs (162 atoms): 502 to 1,070 s each on 16 vCPUs (AMD EPYC, Intel Xeon)."]}